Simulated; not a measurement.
{"formula": "GeI2", "space_group": "P6_3mc", "property": "electric field gradients and quadrupole couplings", "method": {"name": "r²SCAN+rVV10", "program": "dft", "known_error": "In our tests on 74 crystals, 83 quadrupole couplings of various elements lay typically 10% from the measured ones, and within 25% four times in five, though small ones can be far off."}, "notes": ["The gradients are for atoms at rest. Vzz is the tensor's principal value of largest size. A coupling is the size of eQVzz/h, for the isotope's tabulated quadrupole moment Q (Stone, IAEA, INDC(NDS)-0833, 2021). A site's number counts its element's sites in the structure's order.", "Spin–orbit coupling is left out, which can move the gradients at and beside I. In our tests it moved some heavy elements' by next to nothing, and Bi's in Bi₂Se₃ by over half.", "The remaining notes are on the crystal's structure and ground state.", "The gap of a halide in r²SCAN+rVV10 is typically 25 to 35% too narrow, by our tests.", "With spin–orbit coupling a gap in r²SCAN+rVV10 is usually too narrow, so it needn't be nearer the real one than the gap without."], "structure": {"cell": {"a": 4.22, "c": 13.831}, "sites": [["Ge", "2b", "1/3", "2/3", 0], ["I", "2a", 0, 0, 0.1265], ["I", "2b", "1/3", "2/3", 0.3735]], "relaxed_in": "r²SCAN+rVV10", "starting_structure": "a calculated one from the Materials Cloud three-dimensional crystals database, as copied in the data set Massive Atomic Diversity"}, "values": {"sites": {"Ge": {"Vzz_1e21_V_per_m2": 0.44, "asymmetry": 0.0, "isotope": "73Ge", "quadrupole_coupling_size_MHz": 2.11, "highest_NQR_line_MHz": 0.351}, "I1": {"Vzz_1e21_V_per_m2": 1.39, "asymmetry": 0.0, "Vzz_axis": "along c", "isotope": "127I", "quadrupole_coupling_size_MHz": 23.2, "highest_NQR_line_MHz": 6.95}, "I2": {"Vzz_1e21_V_per_m2": 1.18, "asymmetry": 0.0, "Vzz_axis": "along c", "isotope": "127I", "quadrupole_coupling_size_MHz": 19.7, "highest_NQR_line_MHz": 5.9}}}, "ground_state": {"method": "r²SCAN+rVV10", "program": "dft", "energy_above_hull_meV_per_atom": 0, "magnetic_order": "none"}, "notes_on_the_results": {"notes": ["By Löwdin's projections, I1's p orbital along the axis of Vzz holds 1.72 electrons, and the two across it 1.70 each on average; I2's p orbital along the axis of Vzz holds 1.72 electrons, and the two across it 1.70 each on average. These counts move charge from anions to cations, so they compare only between sites with like neighbours, and to about 0.03 electron. In our tests an imbalance of under 0.2 electron followed the gradient poorly."]}, "run_times": {"this_property": ["r²SCAN+rVV10 single point with electric field gradients (6 atoms, 243 k-points): 13 s on 4 vCPUs (AMD EPYC).", "r²SCAN+rVV10 single point (6 atoms, 243 k-points): 20 s on 4 vCPUs (AMD EPYC).", "Together these used 2.2 vCPU-minutes."]}}